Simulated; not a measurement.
{"formula": "Sn4TeS3", "space_group": "Pm", "property": "dielectric response", "method": {"name": "r²SCAN perturbation theory for the field, and r²SCAN+rVV10 finite displacements for the vibrations, at 0 K", "program": "dft", "known_error": "In our tests against measurements, in r²SCAN, electronic permittivities of main-group and closed-shell compounds were typically 4% too high (65 crystals), and static ones from 20 to 40 were 16% off (20, mostly measured at room temperature)."}, "notes": ["In our tests on crystals that have gaps under 1.5 eV and no Pb or Bi, the electronic permittivity was up to 40% off.", "The indices and the reflectance, at normal incidence, hold well below the gap and above the vibrations, and the polarisability is by Clausius and Mossotti's relation. A single permittivity is a mean over directions, and the single index and the reflectance follow from the mean electronic permittivity. The principal indices are listed lowest first, and the birefringence is their spread.", "Tensors have x along a and y in the plane of a and b, and a Born tensor is that of the atom at its site's listed position, with a row for each direction of the field. An element's sites are numbered in the structure's order.", "The listed frequencies are harmonic, at Γ and transverse, with each degenerate set given once. Stability away from Γ wasn't calculated.", "The static permittivity is for a cell that keeps its shape, so it leaves out any part from a piezoelectric strain.", "The values leave out spin–orbit coupling.", "The remaining notes are on the crystal's structure and ground state.", "Without spin–orbit coupling, a narrow gap in r²SCAN+rVV10 of a compound of Sb, Te, Hg or Tl can be too wide as well as too narrow."], "caution": "Some of these results are doubtful; see the notes after them.", "structure": {"cell": {"a": 4.664, "b": 4.065, "c": 11.295, "beta": 90.16}, "sites": [["Sn", "1a", 0, 0, 0], ["Sn", "1a", 0.1955, 0, 0.4691], ["Sn", "1b", 0.4037, 0.5, 0.7254], ["Sn", "1b", 0.702, 0.5, 0.2116], ["Te", "1a", 0.8493, 0, 0.7415], ["S", "1a", 0.3414, 0, 0.2413], ["S", "1b", 0.351, 0.5, 0.9572], ["S", "1b", 0.8361, 0.5, 0.4359]], "relaxed_in": "r²SCAN+rVV10", "starting_structure": "a calculated one, made by putting other elements into a structure from the Materials Project or the Crystallography Open Database and relaxing it with the learned potential PET-OMat"}, "values": {"static_permittivity": 32.7, "electronic_permittivity": 15.2, "ionic_permittivity": 17.5, "refractive_index": 3.9, "principal_refractive_indices": [3.775, 3.856, 4.074], "birefringence": 0.298, "reflectance_below_the_gap": 0.351, "electronic_polarisability_Å3_per_formula_unit": 42.2, "static_permittivity_tensor": [[29.1, 0, 1.9], [0, 34.8, 0], [1.9, 0, 34.4]], "electronic_permittivity_tensor": [[14.8, 0, -0.1], [0, 16.6, 0], [-0.1, 0, 14.3]], "born_charges_e": [{"site": "Sn1", "mean": 3.29, "tensor": [[2.4, 0, 1.16], [0, 3.63, 0], [0.37, 0, 3.84]]}, {"site": "Sn2", "mean": 3.57, "tensor": [[2.47, 0, -1.13], [0, 3.5, 0], [-0.27, 0, 4.75]]}, {"site": "Sn3", "mean": 4.07, "tensor": [[5.41, 0, -0.14], [0, 4.55, 0], [0.12, 0, 2.24]]}, {"site": "Sn4", "mean": 3.4, "tensor": [[2.74, 0, 0.86], [0, 3.52, 0], [0.01, 0, 3.94]]}, {"site": "Te", "mean": -3.89, "tensor": [[-4.8, 0, -0.99], [0, -3.8, 0], [-0.22, 0, -3.07]]}, {"site": "S1", "mean": -3.69, "tensor": [[-2.84, 0, 0.75], [0, -3.66, 0], [0.72, 0, -4.57]]}, {"site": "S2", "mean": -3.42, "tensor": [[-2.8, 0, 0.31], [0, -4.23, 0], [0.57, 0, -3.25]]}, {"site": "S3", "mean": -3.32, "tensor": [[-2.58, 0, -0.83], [0, -3.51, 0], [-1.3, 0, -3.87]]}], "infrared_active_frequencies_cm-1": [37, 39, 55, 56, 60, 69, 74, 91, 98, 118, 122, 128, 175, 191, 191, 203, 208, 225, 231, 241, 280], "permittivity_that_each_adds": [1.2, 0.01, 0.0, 0.1, 0.27, 0.02, 0.96, 0.26, 0.32, 2.62, 2.38, 1.86, 3.21, 0.78, 0.38, 0.07, 1.14, 0.74, 0.56, 0.44, 0.19], "other_optical_frequencies_cm-1": [], "highest_polar_longitudinal_frequency_cm-1": 296}, "ground_state": {"method": "r²SCAN+rVV10", "program": "dft", "energy_above_hull_meV_per_atom": 32, "magnetic_order": "none"}, "notes_on_the_results": {"notes": ["Light that passes straight through the layers has indices of 3.852 and 4.074, which differ by 0.221. The least direct gap is only 0.92 eV in r²SCAN+rVV10, whose gaps are usually too narrow, so the electronic permittivity and the figures that grow with it may be too large. In our tests r²SCAN's ε∞ was 7% above measurement in GaAs, but 29% in Cu₂O, whose band edge has d states.", "For a field straight across the layers the static permittivity is 34.4. Of the 17.5 that the ions add to the mean permittivity, 3.21 comes from the vibration at 175 cm⁻¹ (kinetic energy 81% S and 19% Sn), 2.62 from that at 118 cm⁻¹ (57% Sn and 38% Te) and 2.38 from that at 122 cm⁻¹ (51% Te and 48% Sn). The lowest vibration that adds 0.1 or more is at 37 cm⁻¹ (78% Sn, 12% Te and 10% S), and adds 1.20. The polar vibrations' mean frequency, weighted by what each adds and taken over inverse squares, is 96 cm⁻¹.", "The lowest optical vibration's kinetic energy is 78% Sn, 12% Te and 10% S, and the highest one's 84% S and 16% Sn."]}, "run_times": {"this_property": ["r²SCAN+rVV10 finite-difference Γ-point phonons with their ground state (8 atoms, 100 k-points): 8 s on one H100 GPU.", "r²SCAN DFPT permittivity and Born charges with their ground state (8 atoms, 100 k-points, 440-point k-mesh for the density and further k-points of its own for the field's response): 14 min on 4 vCPUs (Intel Xeon 6975P-C).", "Together these used 54 vCPU-minutes and 8 s of an H100."]}}